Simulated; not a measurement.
{"subject": "Segregation of S to the coincidence interface of Ir(111) with N-terminated WC-type TaN(0001)", "series": ["Guests at the coincidence interface of Ir(111) with N-terminated WC-type TaN(0001), in which the guest changes", "S at the interfaces of Ir (fcc), in which the other material or the faces that meet changes"], "method": "Plane-wave PAW r²SCAN, at a cutoff of 570 eV, with no spin–orbit coupling, zero-point energy or entropy. The periodic cell has 184 sites and one guest for every 1.02 nm² of the interface, 10.9 Å from its images. Its size is fixed, and its second interface, whose atoms are held, is 12.8 Å away across the Ir. The learned potential PET-MAD proposed forms at the interface from 106 starts. r²SCAN relaxed 9 of those forms, mostly the likeliest to be lowest. The perfect crystal, in a cell of 108 sites, was searched likewise. The starts had the guest both on sites and in holes, and an atom that it replaces goes to the perfect crystal. A guest beside a vacancy wasn't tried, and a large one may lie lower there. Nor was it tried on the sites of the TaN or inside that, where it may lie lower. Relaxations ran to 0.015 eV/Å, looser than the program's default, on 4 k-points with a Gaussian smearing of 0.25 eV. Each energy is a single point on 25 k-points, at a smearing of 0.15 eV, with a search for lower electronic states, extrapolated to no smearing. In those the program solves a few k-points and interpolates to the rest, which isn't its default, and the search's trials take a coarser mesh. The other cells' meshes are about as dense. The other methods are such single points on r²SCAN's lowest structures, scaled to their own volume of Ir: PBEsol (480 eV, lengths × 0.9959) and RPBE (480 eV, lengths × 1.011). Neighbours are an element's atoms up to 1.25 times as far as its nearest. A segregation energy is a form's energy less that of the guest's lowest form in the perfect crystal, so a negative one means that the interface binds it. Whether the guest would dissolve or precipitate isn't tested.", "known_errors": "In our tests on 6 cases at interfaces, twice the area moved the lowest segregation energy by 0.04 eV on average (8% of the mean size, and at most 0.11 eV), and the change in the work of separation by 0.07 eV on average (8% of the mean size, and at most 0.18 eV). Harder searches on other potentials found a form over 0.05 eV lower, in the bulk or at the interface, in none of 20 random cases, and on the faces in 4 of 20. None of those tests had a compound wire or SiO2. ", "lab_check": "Too few measurements could be compared to pass or fail our segregation energies at interfaces. Against the only one, a loosely measured enthalpy at Al's interface with Al₂O₃, r²SCAN bound the guest too weakly, by 57% of the measured size.", "clean_interface": {"method": "r²SCAN", "surface_cells_of_wire_and_partner": [16, 13], "angle_between_their_shortest_lattice_vectors_deg": 13.9, "wire_strain_percent": 0, "partner_principal_strains_percent": [2.7, 2.7], "wire_thickness_A": 12.8, "partner_thickness_A": 10.0, "wire_atoms_in_a_full_layer": 16, "wire_atoms_added_at_the_interface": -3, "wires_outer_layers": [{"atoms": 13, "spacing_from_the_partners_first_layer_A": 1.84}], "pairs_across_the_interface": {"Ir-N": {"shortest_A": 1.97, "within_2.54_A": {"pairs_per_nm2": 12.7, "mean_A": 1.99}}, "Ir-Ta": {"shortest_A": 3.02, "within_3.73_A": {"pairs_per_nm2": 28.3, "mean_A": 3.42}}}, "work_of_separation_J_m2": 2.95, "parted_face": "The faces keep the interface's own arrangement or number of atoms, so they aren't both perfect.", "work_of_adhesion_against_a_perfect_face_J_m2": 2.29, "work_of_parting_one_layer_within_the_wire_J_m2": 4.73, "found_by": "learned potentials' searches over translations and the number of the wire's atoms, with the lowest forms relaxed in r²SCAN. The orientation and termination were chosen, and the interface was kept sharp."}, "in_the_perfect_crystal": [{"form": "in place of Ir", "r²SCAN": {"site_without_the_guest": {"neighbours": "12 Ir at a mean 2.72 Å", "Voronoi_volume_A3": 14.2}, "guest_off_that_site_A": 0.62, "guest_to_neighbours_A": {"Ir": [2.34, 2.34, 2.34, 2.35, 2.83, 2.83, 2.83, 2.83]}, "guest_Voronoi_volume_A3": 14.2, "largest_move_of_the_host_A": 0.05, "guest_Bader_charge_e": -0.19}}], "at_the_interface": [{"form": "in place of Ir, 0.8 Å from the plane (the roomiest site)", "such_places_per_nm2": 0.98, "r²SCAN": {"site_without_the_guest": {"neighbours": "1 N at a mean 2.02 Å and 6 Ir at a mean 2.71 Å", "Voronoi_volume_A3": 15.9}, "guest_off_that_site_A": 0.62, "guest_to_neighbours_A": {"N": [1.75], "Ir": [2.31, 2.41]}, "guest_Voronoi_volume_A3": 17.0, "largest_move_of_the_host_A": 0.11, "guest_Bader_charge_e": 0.19, "segregation_energy_eV": -2.5}}, {"form": "interstitial, 1.4 Å from the plane", "such_places_per_nm2": 0.98, "r²SCAN": {"nearest_site_of_the_clean_cell_A": 2.16, "guest_to_neighbours_A": {"Ir": [2.27, 2.38, 2.42, 2.45, 2.54], "N": [2.77, 3.03, 3.1]}, "guest_Voronoi_volume_A3": 14.7, "largest_move_of_the_host_A": 0.12, "guest_Bader_charge_e": -0.24, "segregation_energy_eV": -2.38}}, {"form": "interstitial, 1.4 Å from the plane", "such_places_per_nm2": 0.98, "r²SCAN": {"nearest_site_of_the_clean_cell_A": 2.27, "guest_to_neighbours_A": {"Ir": [2.36, 2.39, 2.39, 2.41, 2.45, 2.49], "N": [2.9, 2.91, 3.0]}, "guest_Voronoi_volume_A3": 13.2, "largest_move_of_the_host_A": 0.14, "guest_Bader_charge_e": -0.24, "segregation_energy_eV": -2.22}}, {"form": "interstitial, 1.4 Å from the plane", "such_places_per_nm2": 0.98, "r²SCAN": {"nearest_site_of_the_clean_cell_A": 2.18, "guest_to_neighbours_A": {"Ir": [2.26, 2.32, 2.35, 2.44, 2.7, 2.8], "N": [2.81, 2.87, 3.3]}, "guest_Voronoi_volume_A3": 14.4, "largest_move_of_the_host_A": 0.12, "guest_Bader_charge_e": -0.2, "segregation_energy_eV": -2.19}}, {"form": "interstitial, 1.3 Å from the plane", "such_places_per_nm2": 0.98, "r²SCAN": {"nearest_site_of_the_clean_cell_A": 2.19, "guest_to_neighbours_A": {"Ir": [2.27, 2.33, 2.33, 2.37, 2.65], "N": [2.71, 2.8, 3.23]}, "guest_Voronoi_volume_A3": 14.7, "largest_move_of_the_host_A": 0.13, "guest_Bader_charge_e": -0.2, "segregation_energy_eV": -2.17}}, {"form": "in place of Ir, 0.6 Å from the plane (the tightest site)", "such_places_per_nm2": 0.98, "r²SCAN": {"site_without_the_guest": {"neighbours": "1 N at a mean 1.98 Å and 9 Ir at a mean 2.71 Å", "Voronoi_volume_A3": 13.3}, "guest_off_that_site_A": 0.66, "guest_to_neighbours_A": {"N": [1.69], "Ir": [2.3, 2.42, 2.55, 2.67]}, "guest_Voronoi_volume_A3": 13.3, "largest_move_of_the_host_A": 0.09, "guest_Bader_charge_e": 0.32, "segregation_energy_eV": -1.3}}], "lowest_form": {"segregation_energy_eV": {"r²SCAN": -2.5, "PBEsol": -2.47, "RPBE": -2.28}, "agreement": "The methods agree on the sign. In r²SCAN, PBEsol and RPBE the interface binds the guest. They span 0.22 eV, or 9% of the largest."}, "cohesion": {"method": "The cell is parted between its two materials by 13 Å of vacuum, with a dipole correction, and relaxed. The change in the work of separation is the guest's energy on the faces less that in its lowest form at the interface (Rice and Wang's measure), so a positive one strengthens it and a negative one embrittles it. This is ideal brittle parting, with no plasticity, and it matters only as far as the guest gathers there. r²SCAN relaxed 7 forms on the faces, all but one from the potential. Some places that would also draw an added Ir atom out of the perfect crystal aren't counted for an added guest. The two materials stay joined at the cell's second interface.", "lab_check": "This sort missed its lab check, of the sign of a guest's effect on adhesion. With the guest in the lowest form that counted on either face, r²SCAN (in some cases r²SCAN+rVV10) had the right sign in 12 of 13 cases where it lowers a measured adhesion, and in 6 of 11 where it raises one (3 of 11 before we found values on oxides' faces unsound, and stopped counting them). With the guest kept on the wire's face those were 9 of 13 and 9 of 11. Most of the measurements are loose, and a bare face can be far more reactive than a real one.", "doubts": ["Some of these results are doubtful; see the notes after them."], "with_the_guest_on_the_face_of_the_wire": {"form": "added, 1.7 Å beyond the outermost plane of the face of Ir", "r²SCAN": {"guest_to_neighbours_A": {"Ir": [2.29, 2.29, 2.31]}, "largest_move_of_the_host_A": 0.12, "guest_Bader_charge_e": -0.27, "change_in_work_function_eV": -0.06, "segregation_energy_eV": -4.98}, "change_in_work_of_separation_eV_per_guest": {"r²SCAN": -2.48, "PBEsol": -2.32, "RPBE": -2.36}, "at_this_coverage": {"r²SCAN": {"J_m2": -0.39, "percent_of_the_clean_work": -13.2}}, "agreement": "The methods agree on the sign. In r²SCAN, PBEsol and RPBE it lowers the work of separation of the interface. They span 0.16 eV, or 6% of the largest."}, "with_the_guest_on_the_face_of_the_other_material": {"form": "added, on an atom of Ta that has come out through the N layer of the face of TaN", "r²SCAN": {"guest_to_neighbours_A": {"Ta": [2.17]}, "largest_move_of_the_host_A": 0.14, "guest_Bader_charge_e": -0.71, "change_in_work_function_eV": 1.33, "segregation_energy_eV": -4.04}, "change_in_work_of_separation_eV_per_guest": {"r²SCAN": -1.54, "PBEsol": -1.1, "RPBE": -1.73}, "at_this_coverage": {"r²SCAN": {"J_m2": -0.24, "percent_of_the_clean_work": -8.2}}, "agreement": "The methods agree on the sign. In r²SCAN, PBEsol and RPBE it lowers the work of this parting, which isn't the easiest. They span 0.63 eV, or 36% of the largest."}, "notes_on_the_results": {"doubts": ["Relaxed again without the guest, the host of the form on the TaN ends in another form, 0.55 eV below the clean parted cell in r²SCAN. The guest's energies there count from that host, whose final single point has forces of up to 0.55 eV/Å. If it takes that form only once the guest has gone, they're too high by as much.", "In r²SCAN, on the faces, the cell without the guest is magnetic, which may be an artefact.", "So its faces are metastable, and the value of a guest that disturbs them is unsure by up to about 0.5 eV."]}}, "structure": {"about": "The lowest form at the interface, relaxed in r²SCAN, in Å, from the guest outwards. The interface is normal to z.", "cell": [[10.875, 0.0, 0.0], [-5.437, 9.418, 0.0], [-0.442, 0.39, 22.833]], "atoms": "S 0.00 0.00 0.00; N 0.64 -0.04 1.63; Ir 0.80 -0.03 -2.17; Ir -1.78 1.62 -0.14; N -2.27 -0.81 1.73; Ir -1.91 -0.02 -2.29; N -1.45 2.00 1.79; Ta -1.00 0.35 2.93; Ir -3.14 -0.79 -0.08; Ir 0.53 -3.21 -0.13; Ir -0.53 2.35 -2.29; Ir -0.62 -2.39 -2.28; N -0.06 -3.00 1.74; Ta 1.13 -1.76 2.86; Ta 1.93 1.14 2.87; N 1.55 2.83 1.69; Ir 2.17 2.26 -2.22; Ir 2.07 -2.38 -2.21; Ir 3.65 1.37 -0.12; Ir -2.21 -3.30 -0.08; N 2.80 -2.30 1.69; N 3.58 0.70 1.73; Ir -0.56 4.10 -0.09; Ir 3.50 -0.09 -2.23; Ir 2.09 3.65 -0.04; Ta -1.80 -2.52 2.86; Ta -0.15 3.27 2.86; N 0.70 -0.11 4.35; Ir 3.32 -3.09 -0.06; Ir -0.57 0.76 -4.48; Ir -3.26 2.33 -2.29; Ir -3.31 -2.39 -2.25; Ir 0.78 -1.59 -4.46; Ir -4.56 1.50 -0.15; Ta -3.93 -0.36 2.87; N -4.38 1.39 1.82; Ta -3.06 2.53 2.93; N -2.24 -0.86 4.37; Ir 2.14 0.75 -4.46; Ta 4.02 -1.05 2.85; N -1.40 2.06 4.39; N -3.06 -3.70 1.69; Ir -3.32 3.91 -0.14; Ir -1.94 -1.60 -4.48; Ir 5.05 -1.01 -0.09; Ir -4.63 -0.08 -2.26; Ir 0.80 4.67 -2.25; N -0.14 -3.01 4.37; N 1.51 2.80 4.37; Ir 0.80 3.10 -4.47; Ta 0.30 -4.66 2.93; Ir -3.29 0.75 -4.50; N 2.79 -2.27 4.35; Ta 2.78 4.02 2.88; N 3.61 0.63 4.38; N -3.47 4.19 1.82; Ir -1.92 3.11 -4.49; Ta 3.23 -3.96 2.88; Ta -0.98 0.36 5.77; Ir 4.84 -2.42 -2.25; Ir 3.49 -1.60 -4.46; Ir -0.58 -3.96 -4.49; N 5.68 -1.57 1.70; Ta 1.11 -1.80 5.76; Ta 1.94 1.10 5.77; Ir 3.50 -4.72 -2.26; N -4.34 1.34 4.40; Ir 2.14 -3.95 -4.47; Ir 3.51 3.09 -4.48; N -3.07 -3.74 4.36; Ta -1.82 -2.54 5.76; Ta -0.15 3.27 5.77; Ir 4.86 0.74 -4.49; Ir -0.58 -0.80 -6.69; Ir -5.99 2.27 -2.30; N 4.91 -4.45 1.70; Ir 0.80 1.55 -6.69; Ta -6.03 1.84 2.93; Ta -3.91 -0.36 5.76; Ir -4.69 4.66 -2.29; Ta -3.07 2.55 5.79; N -3.48 4.25 4.40; Ir 2.15 -0.82 -6.69; Ta 4.03 -1.07 5.75; Ir -1.92 1.55 -6.71; Ir -6.07 3.80 -0.13; Ir -4.64 3.10 -4.50; N 0.69 -0.12 7.18; N 5.71 -1.55 4.35; Ir 0.78 -3.15 -6.70; N -6.35 3.56 1.82; Ta 6.14 -3.24 2.87; Ir -3.30 -0.81 -6.72; N -2.24 -0.85 7.14; Ta 2.78 3.99 5.79; N -1.38 2.06 7.17; Ir -1.94 -3.16 -6.72; Ta 3.20 -3.97 5.77; Ir 4.87 -3.95 -4.47; Ir 3.51 1.53 -6.71; N -0.15 -3.03 7.17; Ir -0.55 3.89 -6.72; Ir 6.22 -1.62 -4.48; N 1.52 2.78 7.21; N 4.87 -4.46 4.36; N 2.77 -2.28 7.16; N 3.60 0.61 7.18; Ir 2.15 3.90 -6.72; Ir 3.52 -3.18 -6.71; Ir -4.66 1.53 -6.69; Ir 4.86 -0.83 -6.71; Ir -3.28 3.90 -6.68; N -4.32 1.33 7.17; Ta -6.01 1.82 5.79; N -6.43 3.52 4.41; N -3.08 -3.76 7.16; Ta -0.97 0.32 8.64; Ta 1.09 -1.85 8.65; Ir 0.77 0.01 -8.92; Ta 1.93 1.08 8.69; Ta 6.12 -3.25 5.75; N -3.48 4.23 7.18; Ir -7.42 4.65 -2.26; Ta -5.16 4.72 5.80; Ir -1.95 0.01 -8.93; Ta -1.84 -2.58 8.63; Ir -0.56 -2.32 -8.91; N 5.69 -1.56 7.14; Ta -0.16 3.28 8.67; Ir -0.58 2.35 -8.95; Ir 2.15 -2.36 -8.89; Ta -3.90 -0.37 8.60; Ir 2.16 2.34 -8.91; Ta -3.04 2.53 8.64; Ta 4.02 -1.06 8.64; Ir 3.50 -0.06 -8.93; Ir 7.58 -3.96 -4.48; Ir 6.23 -3.18 -6.72; N 4.87 -4.46 7.17; Ir -3.34 2.33 -8.90; Ir -6.02 3.91 -6.68; Ir -3.28 -2.36 -8.95; N 0.65 -0.22 9.82; Ta 2.77 3.96 8.69; Ta 3.18 -3.97 8.64; N -2.27 -0.91 9.74; N -1.36 1.95 9.78; Ir 0.78 -4.71 -8.88; Ir -4.68 -0.04 -8.93; Ir -1.90 -4.70 -8.92; N -6.41 3.50 7.22; N -0.26 -3.11 9.82; N 1.45 2.82 9.88; N 2.78 -2.21 9.82; Ir 4.88 -2.41 -8.93; N 3.67 0.65 9.80; Ir 3.52 -4.75 -8.89; Ta -5.97 1.83 8.68; N -4.21 1.28 9.77; N -3.17 -3.73 9.77; Ir -6.01 2.32 -8.91; Ta 6.10 -3.25 8.61; Ta -5.14 4.68 8.69; N -3.36 4.17 9.86; Ir -0.66 0.91 -11.17; Ir 2.14 0.79 -11.04; Ir 0.82 -1.45 -11.18; Ir -1.92 -1.51 -11.10; N 5.72 -1.51 9.74; Ir -3.40 0.79 -11.09; Ir 0.91 3.09 -11.23; Ir -0.46 -3.80 -11.09; Ir -2.10 3.17 -11.11; N 4.83 -4.34 9.81; Ir 3.52 -1.74 -11.15; Ir 2.16 -3.93 -10.97; Ir 6.27 -4.75 -8.94; Ir 3.55 3.12 -11.09; Ir 4.78 0.67 -11.18; N -6.37 3.49 9.91; Ir -4.76 3.16 -11.12; Ir 4.95 -4.09 -11.12; Ir 6.23 -1.65 -11.11; Ir 7.70 -3.94 -11.12"}, "run_times": ["relaxations with the learned potential PET-MAD, which propose the guest's sites, 3 runs (108 to 184 atoms): 92 to 704 s each on 16 vCPUs (AMD EPYC, Intel Xeon).", "r²SCAN relaxation, 4 runs (108 to 109 atoms): 135 to 284 s each on 8 vCPUs (AMD EPYC).", "r²SCAN single point, with a search for lower electronic states, in the DFT code, 8 runs (108 to 185 atoms): 302 to 10,602 s each on 16 vCPUs (AMD EPYC, Intel Xeon).", "r²SCAN single point, with a search for lower electronic states, in the DFT code, 6 runs (108 to 185 atoms): 52 to 450 s each on one H100.", "PBEsol stresses of the perfect crystal, for its lattice, in the DFT code (1 atoms): 5 s on 16 vCPUs (AMD EPYC).", "PBEsol single point, with a search for lower electronic states, in the DFT code (108 atoms): 154 s on 16 vCPUs (AMD EPYC).", "PBEsol single point, with a search for lower electronic states, in the DFT code, 3 runs (108 to 184 atoms): 21 to 45 s each on one H200.", "RPBE stresses of the perfect crystal, for its lattice, in the DFT code (1 atoms): 5 s on 16 vCPUs (AMD EPYC).", "RPBE single point, with a search for lower electronic states, in the DFT code (108 atoms): 244 s on 16 vCPUs (Intel Xeon).", "RPBE single point, with a search for lower electronic states, in the DFT code, 3 runs (108 to 184 atoms): 22 to 53 s each on one H200.", "r²SCAN relaxation, 11 runs (184 to 185 atoms): 491 to 1,920 s each on 16 vCPUs (AMD EPYC, Intel Xeon).", "PBEsol single point, with a search for lower electronic states, in the DFT code, 5 runs (184 to 185 atoms): 33 to 68 s each on one H100.", "RPBE single point, with a search for lower electronic states, in the DFT code, 5 runs (184 to 185 atoms): 34 to 72 s each on one H100.", "r²SCAN relaxation (184 atoms): 28 s on one H200.", "r²SCAN relaxation, 9 runs (184 to 185 atoms): 24 to 52 s each on one H100.", "r²SCAN single point, with a search for lower electronic states, in the DFT code (184 atoms): 321 s on one H200."]}